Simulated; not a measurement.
{"formula": "ScMnRh2", "space_group": "Fm-3m", "property": "magnetocrystalline anisotropy and orbital moments", "method": {"name": "r²SCAN with spin–orbit coupling, by second variation with a local stand-in for r²SCAN's exchange–correlation kernel in the spins' response", "program": "dft", "known_error": "We haven't tested its orbital moments against measurements."}, "notes": ["Orbital moments are means over a site's atoms, within atomic spheres, in second variation, and positive where parallel to the atom's spin.", "The finest k-mesh has 729 points, with 46 empty bands and a smearing of 0.1 eV.", "The remaining notes are on the crystal's structure and ground state.", "r²SCAN can give a metal moments that are too large, or that the real one lacks, and can choose the wrong order."], "structure": {"cell": {"a": 6.244}, "sites": [["Sc", "4a", 0, 0, 0], ["Mn", "4b", 0.5, 0.5, 0.5], ["Rh", "8c", 0.25, 0.25, 0.25]], "relaxed_in": "r²SCAN", "starting_structure": "a calculated one from the Open Quantum Materials Database"}, "values": {"anisotropy_constant_MJ_per_m3": null, "spin_magnetisation_T": 0.84, "orbital_moments_μB": {"spins along a": {"Mn": 0.009, "Rh": 0.014}}}, "ground_state": {"method": "r²SCAN", "program": "dft", "energy_above_hull_meV_per_atom": 14, "magnetic_order": "ferromagnetic"}, "notes_on_the_results": {"notes": ["Spin–orbit coupling is added to the collinear state by second variation. In r²SCAN the spin moments within atomic spheres are Sc −0.15, Mn 3.95, Rh 0.41 μB.", "The crystal and its order are cubic, so to second order in the coupling no direction is favoured. The fourth-order constant that is left isn't calculated. In a metal it is usually some hundredths of a MJ/m³, but can be much more where an atom has a large orbital moment.", "The remaining notes are on the crystal's structure and ground state.", "The crystal lies 14 meV per atom above another structure of this formula, one from OQMD in space group P4/mmm."]}, "run_times": {"this_property": ["r²SCAN single point with force-theorem magnetic anisotropy (4 atoms, 9×9×9 k-mesh, spin-polarised): 35 s on 4 vCPUs (Intel Xeon)."]}}